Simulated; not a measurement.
{"formula": "Cu2RhTeO6", "space_group": "P-1", "property": "effective masses", "method": {"name": "r²SCAN without spin–orbit coupling or phonons, as the bare bands' conductivity masses, averaged over each edge's carriers at 300 K", "program": "The DFT code and BoltzTraP2 26.3.1"}, "notes": ["A carrier's mass is the harmonic mean over directions.", "The distance to the next band is the least at one k-point, among the states within 0.1 eV of the edge.", "A density-of-states mass is that of one band with both spins which would hold as many carriers.", "The moments are held in their order, which a real crystal may have lost at 300 K. Another order, even of nearly the same energy, can halve or double a heavy mass.", "Coordinates of k are in the reciprocal axes of the conventional cell.", "The remaining notes are on the crystal's structure and ground state.", "r²SCAN binds monovalent Cu in oxides too weakly against divalent Cu and the metal, by about 0.1 eV for each Cu atom in our test against measurement. So it makes Cu₂O unstable against CuO and Cu, though the real one is stable.", "r²SCAN can choose the wrong magnetic order, or give one to a crystal that really has none."], "caution": "Some of these results are doubtful; see the notes after them.", "values": {"electron_mass_mₑ": 4.6, "electron_masses_by_direction_mₑ": {"at 21° from a": 2.8, "at 16° from [1−1−1]": 4.3, "along [01−1]": 16}, "electron_density_of_states_mass_mₑ": 3.7, "effective_density_of_conduction_states_at_300_K_per_cm3": 1.8e+20, "conduction_bottom_at": "zone-boundary point k = (0.5, 0.5, 0)", "distance_to_the_next_conduction_band_of_its_spin_eV": 0.06, "distance_to_the_conduction_bottom_of_the_other_spin_eV": 0.57, "hole_mass_mₑ": 4.9, "hole_masses_by_direction_mₑ": {"at 11° from a": 2.7, "at 19° from the normal to the ab plane": 6.5, "at 21° from b": 11}, "hole_density_of_states_mass_mₑ": 4.9, "effective_density_of_valence_states_at_300_K_per_cm3": 2.7e+20, "valence_top_at": "near k = (−0.42, 0.25, 0.06)", "distance_to_the_next_valence_band_of_its_spin_eV": 0.03, "distance_to_the_valence_top_of_the_other_spin_eV": 0.27}, "structure": {"cell": {"a": 5.382, "b": 6.984, "c": 7.386, "alpha": 75.72, "beta": 71.65, "gamma": 71.04}, "sites": [["Cu", "2i", 0.121, 0.1923, 0.354], ["Cu", "2i", 0.3073, 0.6951, 0.7547], ["Rh", "2i", 0.2475, 0.0948, 0.9121], ["Te", "2i", 0.2643, 0.7059, 0.2549], ["O", "2i", 0.1251, 0.1675, 0.6671], ["O", "2i", 0.1638, 0.8116, 0.9863], ["O", "2i", 0.2442, 0.6942, 0.5193], ["O", "2i", 0.2981, 0.4284, 0.2613], ["O", "2i", 0.3427, 0.0042, 0.1785], ["O", "2i", 0.3475, 0.3569, 0.8514]], "relaxed_in": "r²SCAN", "starting_structure": "a calculated one from the Alexandria database"}, "ground_state": {"method": "r²SCAN", "program": "dft", "energy_above_hull_meV_per_atom": 109, "magnetic_order": "ferromagnetic"}, "notes_on_the_results": {"notes": ["HSE06 puts the valence top at zone-boundary point k = (0.5, 0.5, 0), so the holes' masses may differ from these.", "The gap of these bands, 0.32 eV, is well under HSE06's, 1.47, but HSE06 can overstate the gaps of such compounds, so either may be the nearer.", "The remaining notes are on the crystal's structure and ground state.", "The crystal's relaxation began in space group C2/c with 20 atoms in the primitive cell, and didn't keep that symmetry.", "Without a U, the gap in r²SCAN of a compound with moments on an open d shell can be several times too narrow."], "on_the_method": {"known_error": "We have no test on magnets or on bands as narrow as its electrons' and holes', whose masses depend strongly on the functional, and whose real carriers often hop as small polarons."}}, "run_times": {"this_property": ["r²SCAN single point with band energies, 6 runs (20 atoms, 168 k-points, spin-polarised): from 24 s (bands at 1 k-point) to 88 s (bands at 320 k-points) on 16 vCPUs, summing to 4.8 min.", "BoltzTraP2, band interpolation and Boltzmann transport (20 atoms, 8 bands, 412 irreducible k-points): 10 s on 4 vCPUs (Intel Xeon).", "Together these used 77 vCPU-minutes."]}}